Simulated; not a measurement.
{"formula": "K3Tl3MgBr8", "space_group": "R-3m", "property": "spin–orbit splittings at the band edges", "method": {"name": "r²SCAN with spin–orbit coupling", "program": "dft", "known_error": "In our tests on 11 semiconductors with no atom heavier than tellurium, r²SCAN's split-off energies were typically 5% under the measured ones (in Carrier and Wei, arXiv:cond-mat/0403409), while its gaps are usually too narrow, and its spin splittings have had only one test against measurement (Sakano et al., arXiv:1205.3005)."}, "notes": ["The bands, and so the gap, were made self-consistent with spin–orbit coupling, with no atom moved.", "The crystal has an inversion, which with time reversal keeps every level twofold, so no band's spins are split.", "Coordinates of k are in the reciprocal axes of the conventional cell.", "The remaining notes are on the crystal's structure and ground state.", "Without spin–orbit coupling, the gap in r²SCAN+rVV10 of a halide of Tl or Pb is typically about 10% too narrow.", "With spin–orbit coupling a gap in r²SCAN+rVV10 is usually too narrow, so it needn't be nearer the real one than the gap without."], "structure": {"cell": {"a": 9.134, "c": 22.757}, "sites": [["K", "9d", 0.5, 0, 0.5], ["Tl", "9e", 0.5, 0, 0], ["Mg", "3b", 0, 0, 0.5], ["Br", "6c", 0, 0, 0.2473], ["Br", "18h", 0.1408, 0.8592, 0.5688]], "relaxed_in": "r²SCAN+rVV10", "starting_structure": "a calculated one from the Alexandria database"}, "values": {"r²SCAN_gap_without_the_coupling_eV": 3.9, "r²SCAN_gap_with_the_coupling_eV": 3.61, "valence_top_at": "zone-boundary point k = (0, 0, 1.5)", "conduction_bottom_at": "zone-boundary point k = (0, 0, 1.5)", "valence_spin_splitting_meV": 0, "valence_spin_splitting_coefficient_α_eV_Å": 0, "conduction_spin_splitting_meV": 0, "conduction_spin_splitting_coefficient_α_eV_Å": 0}, "ground_state": {"method": "r²SCAN+rVV10", "program": "dft", "energy_above_hull_meV_per_atom": 41, "magnetic_order": "none"}, "notes_on_the_results": {"notes": ["Without the coupling, the valence edge at the zone-boundary point k = (0, 0, 1.5) has three levels within 207 meV. With it, the second pair of levels there lies 217 meV lower than the first, and the third 235 meV lower. The closest fit to one threefold level has a split-off energy of 31 meV. That doesn't count as a value, since the fit misses one of the levels by 12 meV.", "Without the coupling, the conduction edge isn't a threefold level that lies clear of the other bands, so it gets no split-off energy."]}, "run_times": {"this_property": ["r²SCAN single point, 2 runs (15 atoms): 9 s (16 k-points) and 15 s (4×4×4 k-mesh) on 4 vCPUs (Intel Xeon).", "r²SCAN single point with band energies (15 atoms, 16 k-points, bands at 28 k-points): 4 s on 16 vCPUs (AMD EPYC).", "r²SCAN single point with band energies (15 atoms, 16 k-points, bands at 14 k-points): 17 s on 4 vCPUs (Intel Xeon).", "r²SCAN+SOC single point with band energies (15 atoms, 16 k-points, with a search for the band edges over many further k-points): 11 s on 16 vCPUs (Intel Xeon).", "Together these used 6.7 vCPU-minutes."]}}